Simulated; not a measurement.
{"formula": "Hg2ZnS3", "space_group": "Cmc2_1", "property": "surface energy and band edges", "of": {"face": "(1 1 0)", "termination": "S, with HgZnS at 0.14 Å beneath it as cut"}, "method": {"name": "r²SCAN on a slab, with HSE06 for the band edges that are marked so", "program": "dft", "known_error": "In our tests on ten faces, ionisation energies were on average 0.4 eV off in HSE06 and 0.8 in r²SCAN, and up to 1.1 and 1.7 too low (MgO), and seven faces' affinities 0.3 and 0.4 eV off on average, and up to 0.9 and 1.2; the surface energy is untested."}, "notes": ["The cut breaks 4.3 Hg–S (2.57 Å) and 4.3 Zn–S (2.34 Å) bonds per nm², for the two new faces together.", "The slab is bare and stoichiometric. A learned potential (PET-OMat) chose its cut and starting positions, from which r²SCAN relaxed it, with its middle held. A reconstruction may have been missed.", "The values leave out spin–orbit coupling."], "caution": "The crystal's structure or ground state is in some doubt; see the notes after the results.", "structure": {"cell": {"a": 12.163, "b": 7.035, "c": 6.626}, "sites": [["Hg", "8b", 0.1621, 0.1712, 0], ["Zn", "4a", 0, 0.3397, 0.4985], ["S", "4a", 0, 0.3579, 0.8524], ["S", "8b", 0.1558, 0.1774, 0.3876]], "relaxed_in": "r²SCAN", "starting_structure": "a calculated one from the Alexandria database", "slab": {"atoms": 36, "thickness_A": 18.3, "surface_cell": {"a": 6.63, "b": 7.03, "gamma": 90.0}}}, "values": {"surface_energy_J_per_m2": 0.32, "ionisation_energy_eV": 5.8, "electron_affinity_eV": 5.16, "ionisation_energy_hse06_eV": 6.18, "electron_affinity_hse06_eV": 4.92, "gap_at_face_eV": 0.64, "tensile_surface_stress_averaged_over_directions_N_per_m": 0.0, "outer_atoms_move_out_from_slab_middle_A": {"S": 0.04}}, "ground_state": {"method": "r²SCAN", "program": "dft", "energy_above_hull_meV_per_atom": 27, "magnetic_order": "none"}, "notes_on_the_results": {"notes": ["Another cut of this face gives 0.28 J/m², as the mean of its two sides.", "The remaining notes are on the crystal's structure and ground state.", "Without spin–orbit coupling, a narrow gap in r²SCAN of a compound of Sb, Te, Hg or Tl can be too wide as well as too narrow."]}, "run_times": {"this_property": ["The learned potential PET-OMat, first guess at the structure, which DFT may not use (12 atoms): 11 s on 4 vCPUs (AMD EPYC).", "The learned potential PET-OMat, screening and relaxations of candidate slabs, 3 runs (at most 128 atoms): from 41 s (1 face) to 3.9 min (12 faces) on 16 vCPUs (Intel Xeon), summing to 5.4 min.", "r²SCAN relaxation in a fixed cell, 8 runs (cell with vacuum): from 32 s (24 atoms, 16 k-points, 4 steps) to 82 s (60 atoms, 8 k-points, 6 steps) on 16 vCPUs (AMD EPYC), summing to 6.6 min.", "r²SCAN single point, 8 runs: from 26 s (12 atoms, 120 k-points) to 57 s (36 atoms, 6 k-points, cell with vacuum) on 4 vCPUs (AMD EPYC), summing to 5.2 min.", "r²SCAN single point, 8 runs (cell with vacuum): from 20 s (24 atoms, 20 k-points) to 57 s (60 atoms, 15 k-points) on 16 vCPUs (AMD EPYC), summing to 4.7 min.", "r²SCAN single point with band energies, 4 runs (cell with vacuum): from 45 s (36 atoms, 20 k-points, bands at 16 k-points) to 2.0 min (60 atoms, 15 k-points, bands at 14 k-points) on 16 vCPUs (AMD EPYC), summing to 5.0 min.", "r²SCAN single point with band energies (12 atoms, 64 k-points, bands at 1 k-point): 14 s on 4 vCPUs (AMD EPYC).", "HSE06 single point (12 atoms, 64 k-points): 37 s on 16 vCPUs (AMD EPYC).", "HSE06 single point, 4 runs (cell with vacuum): from 5.8 min (24 atoms, 9 k-points) to 14 min (36 atoms, 6 k-points) on 16 vCPUs (AMD EPYC), summing to 36 min.", "Together these used 16 vCPU-hours.", "These runs were for 4 cuts of its faces together."]}}